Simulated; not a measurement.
{"material": "amorphous SiO₂/largely crystalline HfO₂ with an oxide layer of 50% Li and 50% Mg", "family": "dipole layers between amorphous silica and largely crystalline hafnia", "design": {"dopant": "Li", "codopant": "Mg", "share": 50}, "added_cations_1e14_per_cm2": {"Li": 3.63, "Mg": 3.63}, "method": "Learned potentials made this structure. NEP89 quenched the two films, and PET-MAD relaxed them, and then, with every mass set to 25 u, melted the middle of the stack at 5000 K, held it at 3200 K for 4.5 ps, cooled it to 1400 K in 9 ps and then to 100 K, and relaxed it. r²SCAN at 500 eV (PAW, Γ point, dipole correction) then relaxed it for up to 12 steps, towards 0.12 eV/Å. Atoms tagged 0 stayed where the potentials put them, and those tagged 2 moved as one body. The undoped stacks' and crystalline oxides' values were calculated beforehand in the DFT code, with the same PAW files. A threshold shift is the vacuum step of a blank, which is the same stack with a layer of HfO₂, less this stack's.", "check_against_measurements": "This method missed its check: for six elements, differences between mean shifts were 0.32 V off, where 0.25 was allowed and predicting no change gives 0.44. That supports a large change's direction, and not its size. The other quantities are unchecked. No measured shift was compared for Li.", "limits": "There is no silicon channel, gate metal or fixed charge, and the layer was put at the interface by hand. The potentials have no explicit long-range electrostatics. PET-MAD's energies favour large dipoles more than r²SCAN's do, so it probably exaggerates differences between layers. The slab's free faces can set its gap. The melt's height is fixed by an assumed volume for each oxide, which the added thickness mostly repeats.", "note": "This is one small glass. Its step scatters from glass to glass by 0.6 to 1.2 V, depending on the layer, so only the mean of many is a prediction. A state's shares are as the DFT code divides it among the atoms, and another division would give other shares.", "zero_of_the_shifts": "The blank only adds HfO₂ to HfO₂, which should shift nothing, yet its vacuum step lies 0.26 ± 0.05 V from that of the stack with no layer, for an unknown cause. So the zero of these shifts is unsure by about that much, and those from the blank were mostly more negative than the measured ones.", "threshold_shift_of_all_cells_V": {"mean": -0.678, "standard_error": 0.085, "cells": 128, "mean_from_the_stack_with_no_layer": -0.414}, "r2SCAN": {"vacuum_step_hafnia_less_silica_eV": -0.444, "slab_gap_eV": 4.542, "highest_filled_state_shares": {"O": 0.95, "Si": 0.0, "Hf": 0.05, "Mg": 0.0, "Li": 0.0}, "lowest_empty_state_shares": {"O": 0.4, "Si": 0.0, "Hf": 0.59, "Mg": 0.0, "Li": 0.0}, "threshold_shift_V": -1.049, "largest_force_left_eV_per_angstrom": 0.061, "dopants": {"Li": {"effective_coordination_number": 3.39, "oxygen_bond_angstrom": 2.036, "share_of_its_oxygens_on_Si": 0.67, "share_of_its_oxygens_on_Hf": 0.67}, "Mg": {"effective_coordination_number": 4.34, "oxygen_bond_angstrom": 2.0, "share_of_its_oxygens_on_Si": 0.53, "share_of_its_oxygens_on_Hf": 0.73}}, "Si_O_Si_bridges": 41, "oxygens_on_one_Si": 15, "O_O_bonds": 0}, "HSE06_on_that_structure": {"vacuum_step_hafnia_less_silica_eV": -0.537, "slab_gap_eV": 5.616}, "structure_from_the_learned_potentials": {"cell_angstrom": [10.5, 10.5, 28.0], "elements": "O Si Si O O Si Si O O Si O O Si O O O O O Si O O O O O O O O O Si O O Si O O O Si Si O O O Si O O O Si O O Si O O Si Si Si O Si O O O O Si O O Si Si Si O Si Si O O O O Hf Hf O Hf Hf O O O Hf Hf O O O O O O O O O O Hf O O O Hf Hf Hf O O O O O O Hf O Hf O O O O O O O O O Hf Hf Hf O O O Hf O O O Hf O O Hf Hf Hf O O Hf O O Hf O O Hf O Hf O O O Mg Mg O O Mg Mg O Li Li Li Li", "tags": "10001011111010010011000010101010111011110000100001011100011010100010011012111211221212221212222112122111222112121122222121111112121121222211112211111111111111", "positions_angstrom": [[10.353, 0.204, 9.955], [2.773, 7.508, 6.188], [5.548, 6.995, 6.993], [3.584, 1.217, 7.934], [3.055, 0.577, 10.586], [3.217, 6.475, 8.699], [0.312, 7.937, 11.601], [7.206, 5.847, 12.924], [4.965, 10.042, 9.713], [7.649, 1.96, 14.1], [4.986, 2.234, 9.925], [2.497, 7.604, 7.788], [7.71, 4.996, 14.287], [8.548, 8.969, 6.031], [0.393, 4.509, 6.767], [1.295, 8.161, 12.838], [6.854, 7.806, 7.505], [10.115, 5.268, 9.13], [4.173, 0.964, 9.385], [9.874, 9.99, 14.755], [9.142, 8.653, 8.601], [6.147, 5.694, 6.231], [2.276, 0.732, 5.801], [8.913, 0.657, 7.568], [5.837, 6.932, 11.138], [10.33, 0.14, 5.423], [1.128, 1.599, 14.979], [8.212, 4.478, 7.474], [10.39, 0.962, 14.192], [4.796, 1.503, 5.651], [8.511, 4.544, 11.294], [2.027, 4.667, 6.721], [3.206, 6.463, 10.301], [0.006, 0.928, 12.581], [2.384, 9.714, 14.764], [0.05, 9.358, 9.021], [6.11, 3.313, 9.526], [4.248, 9.986, 16.968], [5.026, 0.215, 12.389], [3.768, 8.545, 11.642], [6.69, 4.342, 6.932], [7.545, 0.778, 5.307], [4.416, 7.71, 6.036], [2.776, 3.269, 6.311], [4.246, 10.038, 11.238], [5.593, 3.934, 8.074], [2.401, 5.958, 5.753], [9.656, 5.201, 7.583], [9.346, 6.672, 6.972], [9.407, 8.783, 11.802], [8.824, 0.057, 6.036], [7.078, 5.614, 11.261], [4.242, 6.945, 11.453], [0.831, 8.37, 10.069], [1.202, 10.078, 6.128], [2.55, 5.073, 8.209], [4.798, 6.534, 8.353], [3.973, 6.374, 12.916], [6.078, 4.472, 10.632], [6.364, 1.635, 6.064], [7.602, 2.606, 9.357], [6.475, 1.238, 7.646], [9.393, 5.64, 10.526], [3.366, 1.736, 6.418], [7.773, 1.135, 8.63], [0.888, 9.844, 7.719], [8.642, 8.965, 15.294], [8.456, 7.984, 7.296], [6.737, 3.186, 5.819], [8.037, 6.588, 10.235], [7.682, 0.088, 9.854], [1.851, 8.677, 5.535], [2.476, 5.824, 17.132], [4.418, 2.156, 22.267], [9.687, 9.547, 18.979], [7.934, 3.296, 18.612], [1.127, 8.502, 18.614], [2.666, 1.008, 22.691], [0.767, 4.455, 16.726], [7.692, 1.045, 12.768], [2.664, 10.074, 21.164], [6.17, 10.072, 21.162], [2.461, 4.539, 18.884], [4.417, 3.409, 20.685], [8.053, 9.618, 16.696], [6.169, 8.699, 22.632], [9.667, 8.698, 22.643], [7.928, 8.661, 20.68], [2.642, 9.821, 19.129], [2.665, 6.26, 22.692], [8.227, 6.866, 17.872], [4.417, 0.684, 20.876], [9.665, 4.818, 21.168], [7.917, 5.937, 20.872], [6.168, 1.007, 22.69], [1.511, 1.656, 17.728], [7.781, 8.683, 18.5], [4.417, 7.407, 22.264], [6.283, 5.761, 17.328], [0.909, 8.661, 20.68], [7.919, 3.411, 20.683], [4.938, 8.584, 14.358], [0.575, 6.821, 17.715], [4.384, 5.264, 16.976], [0.916, 0.688, 20.875], [2.664, 4.82, 21.17], [4.416, 5.934, 20.877], [0.798, 3.357, 18.512], [6.407, 2.126, 18.108], [6.168, 3.449, 22.638], [4.061, 1.902, 16.221], [7.919, 0.688, 20.872], [1.009, 9.644, 16.981], [9.682, 4.617, 19.015], [0.916, 3.41, 20.688], [2.663, 8.7, 22.632], [6.167, 6.259, 22.691], [7.919, 2.154, 22.266], [6.167, 4.821, 21.167], [3.127, 8.02, 13.926], [4.418, 8.659, 20.68], [7.153, 3.485, 14.055], [5.891, 7.609, 17.992], [8.94, 0.124, 11.442], [6.649, 1.073, 15.057], [9.506, 2.124, 18.305], [7.954, 4.439, 16.994], [7.918, 7.407, 22.263], [7.54, 8.782, 14.163], [9.663, 3.447, 22.642], [5.632, 0.965, 16.798], [2.496, 0.628, 16.228], [0.914, 7.408, 22.264], [6.277, 4.701, 19.047], [9.664, 6.255, 22.692], [9.667, 10.069, 21.166], [9.667, 1.004, 22.693], [0.914, 5.935, 20.876], [4.385, 8.823, 18.58], [9.544, 7.645, 15.607], [10.465, 6.359, 11.473], [9.555, 5.809, 16.758], [2.667, 3.449, 22.643], [0.916, 2.154, 22.27], [2.947, 7.407, 18.315], [9.188, 2.005, 14.674], [2.254, 6.992, 15.435], [0.819, 8.521, 15.314], [6.079, 10.084, 13.796], [6.182, 9.923, 18.994], [9.245, 5.027, 14.782], [10.274, 0.506, 17.722], [6.225, 7.249, 13.958], [6.78, 5.919, 15.299], [4.43, 3.805, 18.725], [6.918, 8.181, 9.859], [0.021, 3.488, 15.156], [1.293, 0.777, 11.144]]}, "structure_after_r2SCAN": {"cell_angstrom": [10.5, 10.5, 28.0], "elements": "O Si Si O O Si Si O O Si O O Si O O O O O Si O O O O O O O O O Si O O Si O O O Si Si O O O Si O O O Si O O Si O O Si Si Si O Si O O O O Si O O Si Si Si O Si Si O O O O Hf Hf O Hf Hf O O O Hf Hf O O O O O O O O O O Hf O O O Hf Hf Hf O O O O O O Hf O Hf O O O O O O O O O Hf Hf Hf O O O Hf O O O Hf O O Hf Hf Hf O O Hf O O Hf O O Hf O Hf O O O Mg Mg O O Mg Mg O Li Li Li Li", "tags": "10001011111010010011000010101010111011110000100001011100011010100010011012111211221212221212222112122111222112121122222121111112121121222211112211111111111111", "positions_angstrom": [[10.307, 0.191, 9.966], [2.773, 7.508, 6.188], [5.548, 6.995, 6.993], [3.584, 1.217, 7.934], [2.968, 0.656, 10.561], [3.217, 6.475, 8.699], [0.262, 7.94, 11.567], [7.091, 5.907, 12.88], [4.911, 10.107, 9.756], [7.446, 2.005, 14.039], [4.954, 2.282, 9.938], [2.497, 7.604, 7.788], [7.476, 5.037, 14.259], [8.548, 8.969, 6.031], [0.393, 4.509, 6.767], [1.242, 8.189, 12.789], [6.854, 7.806, 7.505], [10.115, 5.268, 9.13], [4.132, 1.02, 9.404], [9.639, 10.05, 14.714], [9.142, 8.653, 8.601], [6.147, 5.694, 6.231], [2.276, 0.732, 5.801], [8.913, 0.657, 7.568], [5.792, 7.015, 11.076], [10.33, 0.14, 5.423], [0.905, 1.662, 14.975], [8.212, 4.478, 7.474], [10.178, 1.025, 14.182], [4.796, 1.503, 5.651], [8.461, 4.58, 11.286], [2.027, 4.667, 6.721], [3.191, 6.475, 10.304], [-0.136, 0.983, 12.57], [2.157, 9.769, 14.78], [0.05, 9.358, 9.021], [6.102, 3.331, 9.53], [3.955, 10.065, 16.963], [4.84, 0.298, 12.434], [3.67, 8.606, 11.592], [6.69, 4.342, 6.932], [7.545, 0.778, 5.307], [4.416, 7.71, 6.036], [2.776, 3.269, 6.311], [4.13, 10.11, 11.246], [5.593, 3.934, 8.074], [2.401, 5.958, 5.753], [9.656, 5.201, 7.583], [9.346, 6.672, 6.972], [9.347, 8.764, 11.763], [8.824, 0.057, 6.036], [7.033, 5.667, 11.234], [4.204, 7.036, 11.444], [0.82, 8.352, 10.048], [1.202, 10.078, 6.128], [2.55, 5.073, 8.209], [4.798, 6.534, 8.353], [4.023, 6.52, 12.944], [6.046, 4.523, 10.599], [6.364, 1.635, 6.064], [7.59, 2.604, 9.366], [6.475, 1.238, 7.646], [9.356, 5.653, 10.51], [3.366, 1.736, 6.418], [7.773, 1.135, 8.63], [0.888, 9.844, 7.719], [8.409, 9.001, 15.232], [8.456, 7.984, 7.296], [6.737, 3.186, 5.819], [8.011, 6.609, 10.197], [7.64, 0.072, 9.832], [1.851, 8.677, 5.535], [2.192, 5.877, 17.14], [4.097, 2.228, 22.234], [9.374, 9.627, 18.938], [7.624, 3.368, 18.58], [0.832, 8.572, 18.596], [2.346, 1.079, 22.658], [0.498, 4.52, 16.711], [7.555, 1.047, 12.732], [2.344, 10.145, 21.131], [5.85, 10.144, 21.129], [2.159, 4.618, 18.876], [4.097, 3.48, 20.652], [7.746, 9.631, 16.61], [5.849, 8.771, 22.599], [9.347, 8.77, 22.61], [7.608, 8.732, 20.648], [2.336, 9.894, 19.096], [2.345, 6.332, 22.66], [7.924, 6.943, 17.823], [4.097, 0.756, 20.844], [9.344, 4.89, 21.135], [7.596, 6.008, 20.84], [5.848, 1.079, 22.657], [1.236, 1.74, 17.718], [7.472, 8.754, 18.452], [4.096, 7.478, 22.231], [5.987, 5.824, 17.281], [0.589, 8.732, 20.648], [7.599, 3.482, 20.651], [4.769, 8.686, 14.437], [0.295, 6.899, 17.674], [4.09, 5.317, 16.958], [0.596, 0.759, 20.842], [2.343, 4.891, 21.138], [4.095, 6.006, 20.845], [0.492, 3.433, 18.495], [6.135, 2.175, 18.047], [5.848, 3.52, 22.606], [3.83, 1.961, 16.176], [7.599, 0.759, 20.839], [0.729, 9.72, 16.966], [9.372, 4.709, 18.961], [0.596, 3.481, 20.655], [2.342, 8.771, 22.599], [5.847, 6.33, 22.658], [7.599, 2.226, 22.233], [5.847, 4.892, 21.134], [2.961, 8.118, 13.984], [4.098, 8.731, 20.648], [6.945, 3.529, 13.934], [5.589, 7.67, 17.962], [8.866, 0.107, 11.451], [6.441, 1.155, 15.016], [9.212, 2.202, 18.289], [7.648, 4.501, 16.957], [7.598, 7.478, 22.23], [7.356, 8.79, 14.055], [9.342, 3.518, 22.609], [5.386, 0.998, 16.751], [2.251, 0.712, 16.245], [0.593, 7.479, 22.232], [5.97, 4.772, 19.002], [9.344, 6.326, 22.66], [9.347, 10.14, 21.133], [9.346, 1.075, 22.66], [0.594, 6.007, 20.844], [4.087, 8.884, 18.557], [9.316, 7.697, 15.576], [10.433, 6.358, 11.461], [9.273, 5.866, 16.765], [2.346, 3.521, 22.61], [0.596, 2.225, 22.237], [2.647, 7.478, 18.298], [8.977, 2.077, 14.628], [2.052, 7.055, 15.425], [0.6, 8.564, 15.34], [5.929, 10.13, 13.794], [5.878, 9.998, 18.946], [8.995, 5.079, 14.789], [10.015, 0.595, 17.722], [5.946, 7.267, 13.875], [6.482, 5.933, 15.227], [4.121, 3.918, 18.706], [6.885, 8.208, 9.837], [-0.189, 3.598, 15.104], [1.188, 0.929, 11.136]]}, "run_times": ["melt and quench of 2 cells with the learned potential PET-MAD, 64 runs (158 atoms): 2,810 to 4,881 s each on 4 vCPUs (AMD EPYC, Intel Xeon).", "r²SCAN relaxation, 128 runs (158 atoms): 86 to 916 s each on 16 vCPUs (AMD EPYC, Intel Xeon).", "HSE06 single point, 4 runs (158 atoms): 367 to 1,049 s each on 16 vCPUs (AMD EPYC, Intel Xeon)."]}